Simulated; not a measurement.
{"formula": "La(OH)3", "space_group": "P6_3/m", "property": "refractive index and optical absorption", "method": {"name": "r²SCAN by independent particles, moved to HSE06's gap, without excitons, local fields, phonons or spin–orbit coupling", "program": "dft", "known_error": "In our tests on 54 crystals with direct gaps over 1.2 eV, it missed the refractive index measured below the gap by 3% on average, while Abbe numbers were about a quarter too high, and absorption near the edge was often only half the measured."}, "notes": ["r²SCAN misplaces the f levels of La, so the transitions from or to them are unreliable.", "The remaining notes are on the crystal's structure and ground state.", "The gap in r²SCAN is typically 20 to 30% too narrow, by our tests."], "structure": {"cell": {"a": 6.552, "c": 3.84}, "sites": [["La", "2c", "1/3", "2/3", 0.25], ["O", "6h", 0.3913, 0.082, 0.25], ["H", "6h", 0.2762, 0.1324, 0.25]], "relaxed_in": "r²SCAN", "starting_structure": "a calculated one from the Materials Project"}, "values": {"refractive_index_at_long_wavelengths": 1.74, "electronic_permittivity": 3.03, "refractive_index_at_589_nm": 1.76, "refractive_index_at_589_nm_by_polarisation": {"across c": 1.75, "along c": 1.78}, "birefringence_at_long_wavelengths": 0.022, "birefringence_at_589_nm": 0.026, "abbe_number": 52, "onset_of_direct_absorption_at_1_per_μm_eV": 5.46, "onset_above_band_gap_eV": 0.05, "onset_of_direct_absorption_at_10_per_μm_eV": 6.81, "direct_absorption_at_589_nm_per_μm": 0, "efficiency_of_an_ideal_solar_cell_0.5_μm_thick_by_direct_absorption_percent": 0.0}, "measured": ["Measured: refractive index 1.76 (at 589 nm).", "Measured: refractive index 1.74 (at 589 nm, in the basal plane).", "Measured: refractive index 1.768 (at 589 nm, along c).", "Measured: refractive index 1.76 (at 589 nm, only one index listed)."], "ground_state": {"method": "r²SCAN", "program": "dft", "energy_above_hull_meV_per_atom": 0, "magnetic_order": "none"}, "notes_on_the_results": {"notes": ["Every transition is moved up by 1.12 eV, which makes the least direct gap 5.41 eV, as in HSE06. That is also its band gap.", "The transition across r²SCAN's least direct gap, at Γ, is allowed: its Kane energy 2|p|²/m is 1.55 eV, as a mean over polarisations (0.00 across c and 4.6 along c).", "Some polarisation reaches 1 per μm at 5.42 eV, and at 6.06 eV all of them do, a spread of 0.65 eV. By axis, it is first reached at 6.06 eV across c and 5.42 eV along c.", "Up to 12 eV, the mean ε₂, smoothed by 0.1 eV, has peaks of 2.8 at 7.6 eV and 5.5 at 11.3 eV.", "The onsets share the error of HSE06's gap. In our tests on crystals other than halides to which it gave 4 to 6 eV, HSE06 missed 14 measured band gaps by 0.4 eV on average, nearly always too narrow, and 28 edges of absorption by as much, either way.", "The remaining notes are on the crystal's structure and ground state.", "The crystal's relaxation began in space group P1 with 14 atoms in the primitive cell, and ended within 0.03 Å of the higher symmetry of space group P6_3/m."]}, "run_times": {"this_property": ["HSE06 single point with band energies (14 atoms, 45 k-points, bands at 3 k-points): 25 s on 16 vCPUs (Intel Xeon).", "r²SCAN single point with independent-particle optics (14 atoms, 144 k-points, 72-point k-mesh for the optics, 91 bands, k·p interpolation between the k-points): 2.3 min on 4 vCPUs (Intel Xeon).", "r²SCAN single point with independent-particle optics (14 atoms, 144 k-points, 1 k-point for the optics, 47 empty bands): 37 s on 4 vCPUs (Intel Xeon).", "Together these used 18 vCPU-minutes."]}}